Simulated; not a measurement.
{"material": "amorphous SiO₂/largely crystalline HfO₂ with an oxide layer of 75% Ta and 25% Lu", "family": "dipole layers between amorphous silica and largely crystalline hafnia", "design": {"dopant": "Lu", "codopant": "Ta", "share": 75}, "added_cations_1e14_per_cm2": {"Lu": 1.81, "Ta": 5.44}, "method": "Learned potentials made this structure. NEP89 quenched the two films, and PET-MAD relaxed them, and then, with every mass set to 25 u, melted the middle of the stack at 5000 K, held it at 3200 K for 4.5 ps, cooled it to 1400 K in 9 ps and then to 100 K, and relaxed it. r²SCAN at 500 eV (PAW, Γ point, dipole correction) then relaxed it for up to 12 steps, towards 0.12 eV/Å. Atoms tagged 0 stayed where the potentials put them, and those tagged 2 moved as one body. The undoped stacks' and crystalline oxides' values were calculated beforehand in the DFT code, with the same PAW files. A threshold shift is the vacuum step of a blank, which is the same stack with a layer of HfO₂, less this stack's.", "check_against_measurements": "This method missed its check: for six elements, differences between mean shifts were 0.32 V off, where 0.25 was allowed and predicting no change gives 0.44. That supports a large change's direction, and not its size. The other quantities are unchecked. No measured shift was compared for Lu.", "limits": "There is no silicon channel, gate metal or fixed charge, and the layer was put at the interface by hand. The potentials have no explicit long-range electrostatics. PET-MAD's energies favour large dipoles more than r²SCAN's do, so it probably exaggerates differences between layers. The slab's free faces can set its gap. The melt's height is fixed by an assumed volume for each oxide, which the added thickness mostly repeats.", "note": "This is one small glass. Its step scatters from glass to glass by 0.6 to 1.2 V, depending on the layer, so only the mean of many is a prediction. A state's shares are as the DFT code divides it among the atoms, and another division would give other shares.", "zero_of_the_shifts": "The blank only adds HfO₂ to HfO₂, which should shift nothing, yet its vacuum step lies 0.26 ± 0.05 V from that of the stack with no layer, for an unknown cause. So the zero of these shifts is unsure by about that much, and those from the blank were mostly more negative than the measured ones.", "threshold_shift_of_all_cells_V": {"mean": 0.035, "standard_error": 0.078, "cells": 127, "mean_from_the_stack_with_no_layer": 0.296}, "r2SCAN": {"vacuum_step_hafnia_less_silica_eV": -1.215, "slab_gap_eV": 4.03, "highest_filled_state_shares": {"O": 0.95, "Si": 0.01, "Hf": 0.03, "Ta": 0.01, "Lu": 0.01}, "lowest_empty_state_shares": {"O": 0.34, "Si": 0.0, "Hf": 0.13, "Ta": 0.53, "Lu": 0.0}, "threshold_shift_V": -0.615, "largest_force_left_eV_per_angstrom": 0.409, "dopants": {"Lu": {"effective_coordination_number": 4.82, "oxygen_bond_angstrom": 2.194, "share_of_its_oxygens_on_Si": 0.4, "share_of_its_oxygens_on_Hf": 0.5}, "Ta": {"effective_coordination_number": 4.83, "oxygen_bond_angstrom": 1.923, "share_of_its_oxygens_on_Si": 0.37, "share_of_its_oxygens_on_Hf": 0.52}}, "Si_O_Si_bridges": 41, "oxygens_on_one_Si": 14, "O_O_bonds": 0}, "structure_from_the_learned_potentials": {"cell_angstrom": [10.5, 10.5, 30.0], "elements": "O O Si O O Si O O O O Si Si O Si O O Si Si Si O Si O O O Si Si O O O O Si Si O O O O Si O O O O O Si O Si Si O Si O O O O Si O O O O O O O O Si O Si Si Si O O Si O O O O O Hf O O O O O O Hf Hf Hf Hf O Hf Hf O O O O O O O Hf O Hf O O O O O O Hf O Hf Hf O O Hf O Hf O O O O O Hf Hf Hf O O Hf O O O Hf O O O Hf Hf O O Hf O O O O Hf Hf O O Ta Ta O Lu Ta O O Ta O O O O O O O O O O Ta O Lu O O O O Ta", "tags": "10011100110111100111001010010100011010000001010000110001011001111111010121122121211112211111222221211221122211222122111111112222111221221211222211111111111111111111111111", "positions_angstrom": [[9.717, 5.372, 13.142], [4.109, 6.675, 7.628], [1.584, 4.051, 8.152], [9.356, 9.796, 12.256], [7.741, 5.647, 11.104], [2.602, 3.668, 10.874], [2.352, 7.379, 5.875], [8.678, 5.124, 7.768], [3.147, 2.147, 10.338], [8.855, 3.378, 9.848], [1.629, 8.667, 6.596], [8.281, 5.029, 12.543], [1.478, 9.574, 12.962], [1.906, 8.646, 9.807], [6.646, 10.049, 12.411], [1.655, 8.47, 8.222], [7.398, 9.168, 8.684], [7.647, 9.571, 16.376], [7.996, 10.243, 11.517], [4.233, 3.936, 13.793], [3.836, 0.393, 6.453], [2.869, 3.189, 7.684], [7.368, 8.71, 14.99], [0.127, 3.354, 7.987], [3.66, 6.589, 11.307], [7.943, 5.652, 6.404], [7.91, 9.407, 5.584], [0.604, 8.457, 10.764], [6.96, 10.434, 7.764], [3.067, 7.582, 10.158], [5.672, 6.67, 8.048], [6.789, 10.482, 6.144], [5.194, 10.15, 5.903], [2.388, 10.238, 10.07], [4.039, 9.76, 12.804], [5.534, 3.272, 6.81], [0.181, 8.842, 12.316], [0.074, 8.82, 6.108], [6.182, 8.06, 8.744], [6.534, 6.389, 6.717], [7.602, 4.289, 5.532], [2.514, 9.981, 6.201], [3.943, 3.288, 6.454], [4.935, 0.2, 10.468], [9.007, 8.393, 6.31], [5.174, 0.146, 12.098], [3.984, 0.674, 8.059], [2.973, 6.073, 6.622], [8.116, 2.613, 7.435], [3.692, 1.853, 5.699], [1.555, 4.147, 9.766], [3.493, 5.001, 10.968], [9.042, 3.619, 8.283], [3.614, 4.779, 5.8], [7.008, 1.477, 5.499], [5.292, 6.645, 11.28], [8.846, 6.849, 5.758], [2.954, 7.037, 12.659], [7.095, 5.619, 13.559], [8.65, 8.45, 7.909], [5.913, 5.393, 9.016], [3.652, 0.728, 9.635], [7.967, 1.278, 11.078], [9.032, 2.492, 11.2], [5.436, 3.197, 12.964], [6.178, 5.393, 10.699], [10.321, 7.721, 13.37], [5.823, 4.002, 11.584], [7.038, 2.917, 6.269], [7.863, 9.382, 10.176], [1.665, 5.462, 7.373], [4.937, 1.694, 12.565], [0.485, 6.061, 24.494], [3.552, 0.512, 18.575], [2.788, 4.55, 20.204], [8.126, 7.802, 22.486], [5.405, 0.806, 22.681], [6.849, 2.625, 20.706], [8.17, 2.55, 24.44], [4.132, 9.685, 20.826], [0.48, 2.561, 24.5], [1.995, 7.052, 17.218], [8.305, 7.894, 20.373], [10.389, 2.494, 18.788], [3.02, 7.81, 20.37], [0.478, 9.563, 24.501], [6.878, 4.301, 24.067], [5.33, 6.13, 18.253], [1.698, 9.384, 20.236], [6.494, 2.889, 14.194], [8.414, 3.424, 12.376], [9.366, 9.677, 20.821], [8.126, 4.299, 22.482], [8.17, 9.547, 24.446], [5.405, 4.306, 22.677], [1.628, 7.812, 24.072], [0.155, 0.809, 22.684], [7.886, 0.822, 20.351], [2.876, 7.818, 22.485], [1.061, 1.181, 19.972], [4.905, 7.568, 14.484], [8.126, 0.798, 22.488], [5.405, 7.81, 22.679], [9.373, 2.544, 20.754], [5.493, 2.922, 19.231], [0.153, 7.811, 22.685], [4.29, 2.557, 22.967], [6.876, 7.802, 24.07], [0.855, 1.179, 17.405], [6.44, 4.718, 19.42], [1.626, 0.811, 24.075], [8.175, 6.046, 24.441], [9.541, 2.556, 22.969], [3.825, 2.46, 20.632], [5.729, 2.555, 24.494], [2.921, 9.563, 24.445], [4.033, 6.095, 20.934], [9.122, 0.784, 18.778], [8.19, 4.253, 20.318], [2.577, 0.911, 16.429], [0.069, 9.714, 18.785], [8.776, 6.553, 15.311], [3.808, 6.368, 16.967], [5.402, 9.736, 18.928], [2.876, 4.309, 22.481], [2.926, 6.061, 24.436], [2.923, 2.564, 24.443], [9.543, 6.055, 22.968], [2.056, 6.42, 19.294], [4.103, 4.404, 18.763], [1.536, 8.915, 17.642], [9.539, 9.558, 22.972], [6.874, 0.801, 24.072], [1.258, 3.741, 19.416], [5.732, 6.055, 24.491], [4.293, 6.058, 22.963], [4.702, 1.119, 15.905], [0.155, 4.306, 22.683], [4.491, 7.876, 18.987], [6.868, 9.473, 20.291], [1.63, 4.309, 24.07], [4.288, 9.559, 22.97], [5.728, 9.554, 24.498], [2.876, 0.815, 22.488], [2.512, 3.412, 14.475], [2.748, 0.629, 20.342], [6.152, 3.137, 17.252], [1.71, 1.082, 12.217], [6.275, 1.972, 15.849], [2.14, 3.245, 12.354], [3.0, 9.686, 15.436], [3.195, 8.441, 14.067], [2.837, 2.966, 16.244], [0.301, 6.141, 16.675], [9.036, 6.018, 20.897], [10.474, 1.854, 11.464], [6.542, 6.214, 16.553], [7.65, 0.672, 16.003], [1.966, 1.569, 14.353], [8.981, 9.001, 17.07], [6.261, 1.044, 18.937], [7.201, 7.083, 18.926], [6.686, 6.957, 14.86], [6.309, 9.292, 17.258], [8.848, 6.709, 17.486], [9.088, 4.043, 18.529], [1.823, 7.357, 15.033], [9.856, 7.839, 19.085], [1.219, 4.71, 14.614], [0.055, 6.312, 14.625]]}, "structure_after_r2SCAN": {"cell_angstrom": [10.5, 10.5, 30.0], "elements": "O O Si O O Si O O O O Si Si O Si O O Si Si Si O Si O O O Si Si O O O O Si Si O O O O Si O O O O O Si O Si Si O Si O O O O Si O O O O O O O O Si O Si Si Si O O Si O O O O O Hf O O O O O O Hf Hf Hf Hf O Hf Hf O O O O O O O Hf O Hf O O O O O O Hf O Hf Hf O O Hf O Hf O O O O O Hf Hf Hf O O Hf O O O Hf O O O Hf Hf O O Hf O O O O Hf Hf O O Ta Ta O Lu Ta O O Ta O O O O O O O O O O Ta O Lu O O O O Ta", "tags": "10011100110111100111001010010100011010000001010000110001011001111111010121122121211112211111222221211221122211222122111111112222111221221211222211111111111111111111111111", "positions_angstrom": [[9.939, 5.604, 12.987], [4.109, 6.675, 7.628], [1.584, 4.051, 8.152], [9.436, 9.965, 12.152], [7.882, 5.774, 10.977], [2.66, 3.783, 10.833], [2.352, 7.379, 5.875], [8.678, 5.124, 7.768], [3.19, 2.242, 10.306], [8.866, 3.452, 9.844], [1.629, 8.667, 6.596], [8.485, 5.244, 12.434], [1.552, 9.738, 12.899], [1.976, 8.716, 9.786], [6.699, 10.192, 12.39], [1.655, 8.47, 8.222], [7.398, 9.168, 8.684], [7.936, 10.048, 16.106], [8.044, 10.384, 11.481], [4.307, 4.149, 13.696], [3.836, 0.393, 6.453], [2.869, 3.189, 7.684], [7.728, 9.006, 14.844], [0.127, 3.354, 7.987], [3.791, 6.681, 11.23], [7.943, 5.652, 6.404], [7.91, 9.407, 5.584], [0.685, 8.52, 10.751], [6.96, 10.434, 7.764], [3.173, 7.687, 10.11], [5.672, 6.67, 8.048], [6.789, 10.482, 6.144], [5.194, 10.15, 5.903], [2.459, 10.302, 10.05], [4.066, 10.002, 12.648], [5.534, 3.272, 6.81], [0.254, 9.016, 12.265], [0.074, 8.82, 6.108], [6.182, 8.06, 8.744], [6.534, 6.389, 6.717], [7.602, 4.289, 5.532], [2.514, 9.981, 6.201], [3.943, 3.288, 6.454], [5.046, 0.382, 10.399], [9.007, 8.393, 6.31], [5.274, 0.359, 12.02], [3.984, 0.674, 8.059], [2.973, 6.073, 6.622], [8.116, 2.613, 7.435], [3.692, 1.853, 5.699], [1.568, 4.218, 9.756], [3.573, 5.105, 10.867], [9.042, 3.619, 8.283], [3.614, 4.779, 5.8], [7.008, 1.477, 5.499], [5.417, 6.749, 11.206], [8.846, 6.849, 5.758], [3.137, 7.143, 12.603], [7.332, 5.902, 13.427], [8.65, 8.45, 7.909], [5.913, 5.393, 9.016], [3.696, 0.815, 9.624], [8.002, 1.438, 11.124], [9.107, 2.62, 11.212], [5.504, 3.4, 12.879], [6.306, 5.497, 10.644], [10.31, 7.95, 13.337], [5.942, 4.133, 11.504], [7.038, 2.917, 6.269], [7.86, 9.508, 10.153], [1.665, 5.462, 7.373], [5.022, 1.883, 12.516], [0.644, 6.701, 24.179], [3.734, 1.076, 18.306], [2.93, 5.22, 19.88], [8.284, 8.442, 22.17], [5.564, 1.447, 22.365], [6.979, 3.214, 20.407], [8.329, 3.19, 24.124], [4.311, 10.295, 20.539], [0.639, 3.201, 24.184], [2.226, 7.757, 16.89], [8.474, 8.499, 20.043], [10.605, 3.131, 18.559], [3.149, 8.498, 20.063], [0.637, 10.204, 24.185], [7.037, 4.941, 23.752], [5.439, 6.735, 18.009], [1.839, 10.101, 19.872], [6.611, 3.192, 14.048], [8.583, 3.627, 12.364], [9.522, 10.305, 20.474], [8.284, 4.939, 22.166], [8.329, 10.187, 24.13], [5.564, 4.946, 22.362], [1.786, 8.452, 23.756], [0.314, 1.449, 22.368], [8.019, 1.43, 20.053], [3.034, 8.458, 22.169], [1.317, 2.094, 19.867], [5.217, 7.889, 14.22], [8.284, 1.438, 22.172], [5.564, 8.45, 22.364], [9.51, 3.208, 20.456], [5.605, 3.511, 18.921], [0.312, 8.451, 22.369], [4.448, 3.197, 22.651], [7.035, 8.442, 23.754], [0.994, 1.693, 17.297], [6.564, 5.288, 19.117], [1.784, 1.451, 23.759], [8.334, 6.686, 24.125], [9.7, 3.196, 22.653], [4.0, 3.107, 20.336], [5.888, 3.195, 24.179], [3.08, 10.203, 24.129], [4.194, 6.764, 20.595], [9.258, 1.481, 18.507], [8.28, 4.852, 20.065], [2.701, 1.038, 16.341], [0.072, 10.327, 18.323], [8.969, 6.692, 15.292], [3.971, 6.962, 16.657], [5.604, 10.309, 18.624], [3.035, 4.95, 22.166], [3.085, 6.702, 24.12], [3.082, 3.205, 24.127], [9.702, 6.696, 22.652], [2.226, 7.121, 18.969], [4.225, 5.017, 18.449], [1.731, 9.716, 17.269], [9.698, 10.198, 22.656], [7.033, 1.442, 23.756], [1.362, 4.547, 19.046], [5.891, 6.695, 24.176], [4.452, 6.698, 22.647], [4.819, 1.407, 15.745], [0.314, 4.946, 22.368], [4.561, 8.544, 18.617], [7.03, 10.078, 20.004], [1.789, 4.949, 23.754], [4.447, 10.199, 22.654], [5.887, 10.195, 24.182], [3.035, 1.456, 22.172], [2.621, 3.6, 14.447], [2.9, 1.273, 20.068], [6.253, 3.634, 16.966], [1.803, 1.233, 12.2], [6.369, 2.317, 15.696], [2.215, 3.399, 12.32], [3.365, 9.747, 15.387], [3.462, 8.633, 13.899], [2.997, 3.188, 16.184], [0.58, 6.648, 16.567], [9.189, 6.619, 20.576], [10.55, 1.978, 11.423], [6.658, 6.589, 16.373], [7.826, 1.114, 15.644], [2.097, 1.728, 14.332], [9.358, 9.79, 16.782], [6.418, 1.632, 18.618], [7.33, 7.642, 18.674], [6.979, 7.274, 14.704], [6.63, 9.792, 17.043], [9.114, 6.765, 17.456], [9.231, 4.735, 18.248], [1.949, 7.644, 14.784], [9.992, 8.382, 18.747], [1.315, 4.901, 14.625], [0.237, 6.542, 14.529]]}, "run_times": ["melt and quench of 2 cells with the learned potential PET-MAD, 64 runs (170 atoms): 3,289 to 6,056 s each on 4 vCPUs (AMD EPYC, Intel Xeon).", "r²SCAN relaxation, 127 runs (170 atoms): 133 to 1,243 s each on 16 vCPUs (AMD EPYC, Intel Xeon).", "HSE06 single point, 4 runs (170 atoms): 658 to 1,104 s each on 16 vCPUs (AMD EPYC, Intel Xeon)."]}